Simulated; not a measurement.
{"formula": "SiB3", "space_group": "Imma", "property": "point defect", "of": {"defect": "B vacancy", "site": ["B", "8h", 0, 0.0691, 0.7286]}, "method": {"name": "r²SCAN supercell at one k-point, searched from several starting structures in PBEsol, corrected for its size, and set against HSE06's band edges", "program": "VASP 6.6.1, with our DFT code for the band edges and the permittivity, and pydefect 0.10.1 for the correction", "known_error": "This sort of defect wasn't checked systematically, but donors' levels deeper than 0.1 eV were 0.4 eV from measured ones on average, and anion vacancies' 0.6 eV; formation energies were 0.5 eV off for Schottky and Frenkel pairs, nearly all in halides, and a like calculation of neutral oxygen vacancies was 0.8 eV off."}, "notes": ["Only the nearest neighbours are listed, so longer bonds may be left out.", "The remaining notes are on the crystal's structure and ground state.", "The gap in r²SCAN is typically 20 to 30% too narrow, by our tests."], "caution": "Some of these results are doubtful; see the notes after them.", "values": {"host_band_gap_eV": 2.18, "stable_charges": [1, -1], "further_charges_may_be_stable": true, "transition_levels": [{"charges": "+1/-1", "above_valence_band_eV": 0.46, "below_conduction_band_eV": 1.72}], "formation_energy_with_fermi_level_at_valence_band_top_eV": {"+1": 3.17, "-1": 4.09}, "formation_energy_with_fermi_level_in_mid_gap_eV": 3.0, "growth_for_these_energies": {"favours_the_defect": "most", "chemical_potentials_from_elements_at_0_K_eV": {"B": -0.06}, "in_equilibrium_with": ["elemental Si"]}, "opposite_growth": {"chemical_potentials_from_elements_at_0_K_eV": {"B": 0.0}, "in_equilibrium_with": ["elemental B"], "adds_to_formation_energy_eV": 0.06}}, "structure": {"cell": {"a": 8.363, "b": 12.555, "c": 6.205}, "sites": [["Si", "8h", 0, 0.1545, 0.0025], ["Si", "8i", 0.2315, 0.25, 0.5637], ["B", "8h", 0, 0.0691, 0.7286], ["B", "8h", 0, 0.0744, 0.2764], ["B", "16j", 0.1107, 0.1126, 0.5027], ["B", "16j", 0.1749, 0.0016, 0.3447]], "relaxed_in": "r²SCAN", "starting_structure": "a calculated one from the Materials Project"}, "ground_state": {"method": "r²SCAN", "program": "our DFT code", "energy_above_hull_meV_per_atom": 0, "magnetic_order": "none"}, "notes_on_the_results": {"notes": ["Charges from +3 to −1 were calculated, in a supercell of 128 atoms whose images lie 10.4 Å apart. There, at one mean-value k-point, away from Γ, VASP relaxed 16 defect structures with PBEsol, and then, with r²SCAN, the best at each charge that the defect held. A relaxation stops, often at its first step in the second functional, once it is predicted to gain under 4 meV more in the first or 8 meV in the second, and that gain is counted. One that runs out of steps may have up to 50 meV left. The size correction (after Kumagai and Oba) uses a static permittivity of 8.9 to 15.3 by axis. Of three sites it is on the one that is lowest at a charge of +1, by 0.08 and 0.33 eV in PBEsol. Its other charges were started only there, and on another site its levels may differ. Of the four sites that B has, only three were calculated.", "Aligned by the mean electrostatic potential, HSE06's valence-band top lies 0.53 eV below r²SCAN's, and its conduction-band bottom 0.11 eV above r²SCAN's, whose gap is 1.54 eV with the supercell's settings. Unless it is said below, a deep level stays put while those edges move, so its depth changes by that edge's shift.", "The level (+1/−1) takes more than one electron at once (negative U), and there the charge 0 lies 0.40 eV higher by a hydrogen-like estimate. It isn't clear whether one of its orbitals shifts with a band edge from r²SCAN to HSE06, which leaves its level (+2/+1) unsettled.", "At a charge of +1, its 5 nearest B (at first 1.77 to 1.80 Å away) move by up to 0.2 Å outwards and 0.2 Å inwards, and its nearest Si (at first 2.01 Å away) moves about 0.25 Å outwards. At a charge of +2, with one unpaired electron, its 5 nearest B (at first 1.77 to 1.80 Å away) move by up to 0.2 Å outwards, and its nearest Si (at first 2.01 Å away) moves about 0.35 Å outwards. At a charge of −1, one Si atom nearby moves 1.5 Å towards the site, and then has 5 B at 2.06 to 2.19 Å.", "At a charge of +2 the defect can capture an electron from the conduction-band bottom, which frees 1.74 eV. Its luminescence isn't settled, since its level (+2/+1) turns on whether one of its orbitals moves with a band edge, which is in doubt, so these numbers are only for information. The atoms then move, by 1.0 amu^½ Å in mass-weighted distance, and give 0.23 eV to phonons, so the emission peaks at 1.51 eV. Of that relaxation, 0.02 eV is the correction for the cell's size, mostly for the ions' polarisation beyond it. The motion and its forces are only those within the cell. By the forces that set off that motion, the phonons' mean energy is 62 meV, and so the Huang–Rhys factor is 3.7. That makes the band 0.28 eV wide at half its height in the cold, and 0.31 eV at 300 K. The two states' parabolas cross 2.5 eV up, which is the classical barrier to capture without light. Any error in HSE06's gap passes into these energies.", "The energy at a charge of +2 turns on whether one of its orbitals shifts with a band edge from r²SCAN to HSE06, so neither that nor its levels are settled. Whether a charge more positive than +1 is stable isn't known, since that turns on an energy that this method can't give.", "These numbers aren't settled, and are only for information. With the Fermi level at the valence-band top, the formation energy came out at 3.72 eV at a charge of +3 and 2.73 eV at +2. Counted from the valence-band top, the runs put the level (+2/+1) at 0.44 eV."]}, "run_times": {"this_property": ["Our DFT code, r²SCAN single point (32 atoms, 32 k-points): 9 s on 4 vCPUs (AMD EPYC).", "Our DFT code, HSE06 single point with band energies (32 atoms, 36 k-points, bands at 2 k-points): 71 s on 16 vCPUs (AMD EPYC).", "Our DFT code, r²SCAN single point with band energies (32 atoms, 75 k-points, bands at 4 k-points): 5 s on 16 vCPUs (AMD EPYC).", "Our DFT code, r²SCAN DFPT Γ-point phonons, permittivity and Born charges with their ground state (32 atoms, 72 k-points, further k-points of its own for the field's response): 85 s on 16 vCPUs (AMD EPYC).", "pydefect, finite-size charge corrections, 19 runs: 2 to 3 s each on 4 vCPUs, summing to 49 s.", "Its runs, timed or not, include those on the perfect crystal, and any on an element, but not those behind its hull of competing phases."]}}